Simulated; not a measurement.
{"formula": "Pr2ZnPdO6", "space_group": "P2_1/c", "property": "Bader charges", "method": {"name": "r²SCAN, with Bader's analysis of the density", "program": "our DFT code", "known_error": "In our tests on ten compounds of lanthanides with 4f in the core, our DFT code's charge on the lanthanide was 0.03 to 0.08 e higher than VASP's, and no other element's differed by more."}, "notes": ["A Bader charge is not an oxidation state: in a salt it's usually smaller, and in an alloy it also counts how the atoms share the space.", "Our own script averages the atoms' charges, and gives any maximum of the density on a bond between two like atoms of a non-metal or metalloid to those atoms.", "The remaining notes are on the crystal's structure and ground state.", "Pr is calculated as trivalent, with its 4f electrons held in the core, so their moment and levels are left out. Its PAW file is pslibrary's, regenerated with an added f projector that was set by agreement with VASP.", "Pr's filled 4f level can really lie above the anions' bands, and narrow the gap greatly.", "The gap of an oxide of Zn, Cd, In or tetravalent Sn in r²SCAN is often half the real one."], "values": {"mean_charges_e": {"Pr": 2.23, "Zn": 1.39, "Pd": 1.42, "O": -1.21}, "mean_basin_volumes_Å3": {"Pr": 16.4, "Zn": 8.1, "Pd": 10.7, "O": 11.9}}, "structure": {"cell": {"a": 5.512, "b": 5.7, "c": 9.584, "beta": 125.06}, "sites": [["Pr", "4e", 0.2637, 0.0581, 0.7496], ["Zn", "2a", 0, 0, 0], ["Pd", "2d", 0.5, 0, 0.5], ["O", "4e", 0.1632, 0.0226, 0.2525], ["O", "4e", 0.2543, 0.702, 0.047], ["O", "4e", 0.349, 0.2097, 0.048]], "relaxed_in": "r²SCAN", "starting_structure": "a calculated one from the Alexandria database"}, "ground_state": {"method": "r²SCAN", "program": "our DFT code", "energy_above_hull_meV_per_atom": 0, "magnetic_order_without_4f_moments": "none"}, "run_times": {"this_property": ["Our DFT code, r²SCAN single point with Bader charges (20 atoms, 150 k-points): 15 s on 16 vCPUs (Intel Xeon)."]}}